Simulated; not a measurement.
{"formula": "Li2ZnSiTe4", "space_group": "I-4", "property": "orbital make-up of the electronic states", "method": {"name": "r²SCAN+rVV10, with Löwdin's projections of the states", "program": "our DFT code", "known_error": "In our tests on 61 crystals, our DFT code and VASP agreed within 0.05 eV on a centre and 1 point on a share nine times in ten, but another choice of orbitals often changes a share by 10 to 60% of itself, and typically moves a centre by 0.1 eV, or by 0.3 for an early metal's d and 0.7 for a metal's p."}, "notes": ["Our DFT code projects the states on free atoms' orbitals, made orthogonal by Löwdin's method, and our own script averages over energy, so counts and shares are approximate.", "A shell's centre is the mean energy of the middle 80% of its filled states, over all its element's atoms, and its marks are the means around their 10% and 90% points. Its count includes its share of the bonds, so a formally empty shell has one too.", "In our tests against measurement (in arXiv:1505.05245 and arXiv:2007.11150), r²SCAN put the d states of Zn and Cd 1.6 to 3.2 eV too high.", "Energies are from the valence-band top, and states are counted down to −17 eV. A shell may have gaps between its marks, so its centre is a mean and needn't be a level. Weight in a distant band can pull a mark far out, and the centre too.", "The shares of the highest filled and the lowest empty state are means over any states that are degenerate with them. Those within 0.3 eV can differ, since a flatter band nearby can outweigh that state.", "These states are calculated without spin–orbit coupling, which would split Te 5p.", "The remaining notes are on the crystal's structure and ground state.", "The gap in r²SCAN+rVV10 is typically 20 to 30% too narrow, by our tests.", "With spin–orbit coupling a gap in r²SCAN+rVV10 is usually too narrow, so it needn't be nearer the real one than the gap without."], "caution": "Some of these results are doubtful; see the notes after them.", "values": {"filled_shells": {"Zn 3d": {"electrons_per_atom": 10.0, "centre_eV": -6.59, "lower_mark_eV": -6.8, "upper_mark_eV": -6.4}, "Si 3p": {"electrons_per_atom": 2.5, "centre_eV": null, "lower_mark_eV": null, "upper_mark_eV": -2.2}, "Te 5s": {"electrons_per_atom": 1.8, "centre_eV": -10.6, "lower_mark_eV": -11.9, "upper_mark_eV": -6.8}, "Te 5p": {"electrons_per_atom": 4.7, "centre_eV": -1.9, "lower_mark_eV": -4.5, "upper_mark_eV": -0.5}}, "shares_within_0.3_eV_of_the_valence_band_top_percent": {"Te 5p": 95, "Zn 3d": 1, "Si 3p": 1, "the rest": 3}, "shares_within_0.3_eV_of_the_conduction_band_bottom_percent": {"Te 5p": 54, "Te 5s": 2, "Si 3p": 2, "the rest": 42}, "shares_of_the_highest_filled_state_percent": {"Te 5p": 96, "Zn 3d": 1, "the rest": 3}, "shares_of_the_lowest_empty_state_percent": {"Te 5p": 57, "the rest": 43}}, "structure": {"cell": {"a": 6.333, "c": 11.489}, "sites": [["Li", "2a", 0, 0, 0], ["Li", "2c", 0, 0.5, 0.25], ["Zn", "2b", 0, 0, 0.5], ["Si", "2d", 0, 0.5, 0.75], ["Te", "8g", 0.227, 0.2631, 0.6258]], "relaxed_in": "r²SCAN+rVV10", "starting_structure": "a calculated one from the Alexandria database"}, "ground_state": {"method": "r²SCAN+rVV10", "program": "our DFT code", "energy_above_hull_meV_per_atom": 3, "magnetic_order": "none"}, "notes_on_the_results": {"notes": ["Part of Si 3p lies far down, among the s bands, which pull its lower mark down to −10.7 eV, and can pull its centre too, which comes out at −4.73 eV, so neither is given as a value.", "The rest of the states lies in shells that aren't named, such as most elements' outer s, or in no orbital, as between the atoms. At the conduction-band bottom it is so large that the named shells are a poor description. Most metals' empty p shells aren't projected on, so their neighbours' counts and shares take in part of that weight."]}, "run_times": {"this_property": ["Our DFT code, r²SCAN+rVV10 single point with density of states (8 atoms, 5×5×5 k-mesh, 10×10×10 k-mesh for the density of states): 51 s on 16 vCPUs (Intel Xeon)."]}}